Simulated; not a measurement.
{"formula": "CuTiPS5", "space_group": "P-1", "property": "band gap", "method": {"name": "HSE06, without phonons or spin–orbit coupling, but for the values that name the coupling", "program": "dft", "known_error": "In our tests on nine compounds of Cu with an early transition metal, HSE06 was usually too wide, by 0.3 eV on average, and in two such oxides of Ag it was within 0.25."}, "notes": ["Coordinates of k are in the reciprocal axes of the conventional cell."], "values": {"band_gap_eV": 1.4, "gap_type": "indirect", "valence_top_at": "zone-boundary point k = (0, 0.5, 0)", "conduction_bottom_at": "Γ", "least_direct_gap_eV": 1.43, "least_direct_gap_at": "Γ", "band_gap_with_spin_orbit_eV": 1.4}, "structure": {"cell": {"a": 6.962, "b": 6.861, "c": 14.636, "alpha": 78.11, "beta": 89.94, "gamma": 76.73}, "sites": [["Cu", "2i", 0.0364, 0.3402, 0.3684], ["Cu", "2i", 0.4458, 0.7389, 0.8579], ["Ti", "2i", 0.2268, 0.4994, 0.4999], ["Ti", "2i", 0.2714, 0.5018, 0], ["P", "2i", 0.0648, 0.2145, 0.1527], ["P", "2i", 0.4638, 0.656, 0.6451], ["S", "2i", 0.0073, 0.4676, 0.884], ["S", "2i", 0.0594, 0.2358, 0.5265], ["S", "2i", 0.0939, 0.0833, 0.2867], ["S", "2i", 0.1505, 0.8641, 0.9231], ["S", "2i", 0.2581, 0.5463, 0.33], ["S", "2i", 0.2782, 0.4518, 0.6703], ["S", "2i", 0.3152, 0.1398, 0.0753], ["S", "2i", 0.4121, 0.8914, 0.706], ["S", "2i", 0.4399, 0.7582, 0.5017], ["S", "2i", 0.4767, 0.6053, 0.0976]], "relaxed_in": "r²SCAN+rVV10", "starting_structure": "a calculated one from the Open Quantum Materials Database"}, "ground_state": {"method": "r²SCAN+rVV10", "program": "dft", "energy_above_hull_meV_per_atom": 0, "band_gap_eV": 0.72, "magnetic_order": "none"}, "notes_on_the_results": {"notes": ["Spin–orbit coupling doesn't change the gap in r²SCAN on this structure, and so is taken not to change HSE06's."]}, "run_times": {"this_property": ["HSE06 single point with band energies (32 atoms, 18 k-points, bands at 7 k-points): 42 s on 32 vCPUs (AMD EPYC).", "r²SCAN single point, 2 runs (32 atoms): 9 s (18 k-points) and 26 s (72 k-points) on 16 vCPUs (AMD EPYC).", "r²SCAN single point with band energies, 2 runs (32 atoms, 40 k-points): 29 s (bands at 51 k-points) and 49 s (bands at 131 k-points) on 16 vCPUs (AMD EPYC).", "r²SCAN+SOC single point with band energies (32 atoms, 24 k-points, with a search for the band edges over many further k-points): 57 s on 16 vCPUs (AMD EPYC).", "Together these used 68 vCPU-minutes.", "Of these, the runs added for a study of the band edges with spin–orbit coupling (methods run: r²SCAN, r²SCAN+SOC) used 45 vCPU-minutes.", "A calculation may also rest on runs that weren't added for it."]}}